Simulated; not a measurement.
{"material": "amorphous SiO₂/largely crystalline HfO₂ with an oxide layer of 50% Nb and 50% Y", "family": "dipole layers between amorphous silica and largely crystalline hafnia", "design": {"dopant": "Nb", "codopant": "Y", "share": 50}, "added_cations_1e14_per_cm2": {"Nb": 3.63, "Y": 3.63}, "method": "Learned potentials made this structure. NEP89 quenched the two films, and PET-MAD relaxed them, and then, with every mass set to 25 u, melted the middle of the stack at 5000 K, held it at 3200 K for 4.5 ps, cooled it to 1400 K in 9 ps and then to 100 K, and relaxed it. r²SCAN at 500 eV (PAW, Γ point, dipole correction) then relaxed it for up to 12 steps, towards 0.12 eV/Å. Atoms tagged 0 stayed where the potentials put them, and those tagged 2 moved as one body. The undoped stacks' and crystalline oxides' values were calculated beforehand in the DFT code, with the same PAW files. A threshold shift is the vacuum step of a blank, which is the same stack with a layer of HfO₂, less this stack's.", "check_against_measurements": "This method missed its check: for six elements, differences between mean shifts were 0.32 V off, where 0.25 was allowed and predicting no change gives 0.44. That supports a large change's direction, and not its size. The other quantities are unchecked. No measured shift was compared for Nb. Measured with Y alone, in other stacks: −0.14 V for 0.1 nm of its oxide, and −0.22 V for 0.7 nm (Zheng et al., IEEE Transactions on Electron Devices, 2022).", "limits": "There is no silicon channel, gate metal or fixed charge, and the layer was put at the interface by hand. The potentials have no explicit long-range electrostatics. PET-MAD's energies favour large dipoles more than r²SCAN's do, so it probably exaggerates differences between layers. The slab's free faces can set its gap. The melt's height is fixed by an assumed volume for each oxide, which the added thickness mostly repeats.", "note": "This is one small glass. Its step scatters from glass to glass by 0.6 to 1.2 V, depending on the layer, so only the mean of many is a prediction. A state's shares are as the DFT code divides it among the atoms, and another division would give other shares.", "zero_of_the_shifts": "The blank only adds HfO₂ to HfO₂, which should shift nothing, yet its vacuum step lies 0.26 ± 0.05 V from that of the stack with no layer, for an unknown cause. So the zero of these shifts is unsure by about that much, and those from the blank were mostly more negative than the measured ones. This layer's mean shift is negative from the blank and positive from the stack with no layer, so the calculation doesn't show which way it moves a threshold.", "threshold_shift_of_all_cells_V": {"mean": -0.158, "standard_error": 0.061, "cells": 126, "mean_from_the_stack_with_no_layer": 0.104}, "r2SCAN": {"vacuum_step_hafnia_less_silica_eV": -0.76, "slab_gap_eV": 3.508, "highest_filled_state_shares": {"O": 0.95, "Si": 0.0, "Hf": 0.05, "Nb": 0.0, "Y": 0.0}, "lowest_empty_state_shares": {"O": 0.32, "Si": 0.0, "Hf": 0.08, "Nb": 0.59, "Y": 0.01}, "threshold_shift_V": -0.93, "largest_force_left_eV_per_angstrom": 0.065, "dopants": {"Nb": {"effective_coordination_number": 4.59, "oxygen_bond_angstrom": 1.909, "share_of_its_oxygens_on_Si": 0.1, "share_of_its_oxygens_on_Hf": 0.8}, "Y": {"effective_coordination_number": 5.58, "oxygen_bond_angstrom": 2.281, "share_of_its_oxygens_on_Si": 0.27, "share_of_its_oxygens_on_Hf": 0.73}}, "Si_O_Si_bridges": 44, "oxygens_on_one_Si": 8, "O_O_bonds": 0}, "structure_from_the_learned_potentials": {"cell_angstrom": [10.5, 10.5, 29.0], "elements": "O O O O O O O O O Si O O Si Si O Si Si Si O O O O O O O Si O O O O O Si O O O O O O O O O O Si Si Si O Si O O O Si O O O Si Si O O Si Si Si O Si O Si Si O O Si O Si Si O Hf O O O O O O O Hf Hf O O O Hf Hf O Hf O O O Hf Hf O Hf O O O Hf O O O O O O Hf O O O O Hf O O Hf O Hf Hf O O O O Hf O Hf O O O O O Hf O Hf Hf O Hf Hf O Hf O Hf O O Nb Y Y Nb O O O O O Nb O O O O Nb O Y O O O O O Y O", "tags": "100100010010101110101101110110001101111000110010000000101110111110110000222121121221112121122211111112121211212221111122122112111222221221222122111111111111111111111111", "positions_angstrom": [[2.062, 2.12, 10.286], [7.977, 2.748, 6.641], [0.426, 9.484, 7.223], [2.014, 7.863, 11.105], [2.584, 2.646, 5.513], [4.185, 0.449, 5.974], [9.515, 9.741, 5.036], [1.424, 5.488, 9.623], [2.039, 4.202, 7.54], [7.746, 1.691, 7.836], [10.198, 8.936, 12.032], [6.371, 1.012, 7.379], [2.58, 1.006, 9.232], [0.568, 9.525, 5.597], [5.886, 4.044, 13.039], [5.355, 5.207, 9.451], [0.657, 4.905, 10.998], [9.56, 9.828, 8.011], [6.436, 10.416, 10.002], [1.297, 8.131, 5.099], [8.433, 6.149, 9.944], [4.205, 0.888, 9.308], [8.597, 4.931, 5.399], [7.78, 8.432, 10.996], [7.604, 2.164, 9.378], [2.272, 2.602, 11.844], [0.085, 3.268, 6.011], [5.534, 1.858, 16.842], [5.895, 6.537, 10.261], [8.351, 9.051, 7.255], [9.152, 0.88, 7.841], [5.559, 10.349, 6.632], [3.863, 2.426, 12.22], [9.826, 4.024, 11.19], [2.138, 6.81, 7.275], [4.741, 0.234, 18.862], [9.71, 9.37, 9.527], [6.52, 2.116, 11.676], [1.888, 4.177, 11.817], [9.245, 4.48, 7.983], [2.243, 1.184, 7.666], [7.773, 6.522, 7.35], [7.35, 6.891, 10.905], [2.819, 9.259, 10.938], [9.147, 3.828, 6.475], [1.614, 5.299, 5.216], [5.235, 3.188, 11.861], [8.038, 7.598, 5.014], [1.598, 0.23, 5.264], [6.657, 4.666, 8.61], [1.607, 3.85, 6.021], [4.051, 5.562, 8.533], [10.165, 6.702, 6.379], [6.602, 9.758, 5.492], [7.256, 1.157, 10.592], [1.216, 6.734, 5.94], [1.393, 1.895, 13.03], [4.291, 8.945, 10.326], [5.036, 9.983, 9.347], [2.69, 1.112, 6.096], [6.894, 7.216, 13.799], [0.273, 6.233, 11.988], [9.045, 9.428, 10.985], [2.011, 10.097, 9.791], [0.815, 7.742, 12.156], [8.066, 5.465, 8.531], [4.973, 4.037, 10.506], [8.541, 0.447, 11.307], [8.619, 6.443, 5.978], [5.19, 9.317, 7.864], [2.451, 5.576, 8.288], [8.099, 9.102, 5.643], [5.62, 4.022, 22.169], [4.15, 7.523, 23.556], [2.854, 2.276, 23.931], [3.837, 5.717, 19.876], [5.297, 9.272, 23.982], [4.33, 2.234, 20.267], [6.388, 8.762, 13.497], [8.15, 4.024, 21.979], [4.879, 3.95, 18.597], [6.736, 5.772, 22.46], [1.486, 2.276, 22.456], [7.012, 2.184, 20.335], [6.812, 5.418, 20.25], [9.802, 4.704, 14.058], [1.487, 9.274, 22.454], [0.424, 2.89, 14.716], [0.048, 2.272, 23.983], [3.006, 0.618, 19.826], [9.765, 7.834, 18.088], [2.855, 9.277, 23.929], [2.854, 5.778, 23.93], [4.15, 0.522, 23.559], [0.507, 5.992, 18.44], [1.694, 2.193, 20.276], [3.104, 3.81, 19.708], [2.052, 9.33, 20.365], [1.371, 4.152, 18.438], [6.036, 5.613, 16.872], [6.172, 9.254, 18.531], [2.9, 7.524, 21.972], [1.815, 7.682, 18.122], [5.295, 5.772, 23.982], [1.215, 7.755, 13.751], [8.104, 5.775, 23.936], [9.594, 2.413, 19.638], [8.408, 0.614, 19.862], [0.37, 4.025, 22.17], [7.127, 9.536, 20.276], [0.371, 7.525, 22.169], [0.048, 9.274, 23.982], [9.401, 7.524, 23.562], [7.295, 3.293, 18.143], [9.192, 5.243, 18.619], [5.603, 4.7, 15.099], [5.541, 6.492, 14.278], [5.592, 6.015, 18.801], [4.149, 4.022, 23.56], [8.15, 0.524, 21.977], [7.03, 7.457, 18.357], [8.106, 2.276, 23.937], [8.152, 7.523, 21.978], [3.604, 1.931, 16.202], [1.347, 6.084, 20.267], [6.737, 2.274, 22.462], [0.526, 9.448, 15.943], [4.63, 7.956, 19.018], [9.873, 0.116, 18.529], [2.9, 0.524, 21.973], [5.622, 0.524, 22.17], [9.403, 0.523, 23.56], [0.371, 0.524, 22.166], [1.485, 5.776, 22.456], [2.86, 7.525, 19.888], [5.297, 2.273, 23.986], [6.738, 9.274, 22.459], [0.667, 2.099, 18.306], [5.624, 7.523, 22.169], [9.4, 4.023, 23.563], [8.106, 9.276, 23.935], [8.221, 3.963, 19.79], [2.897, 4.024, 21.975], [0.047, 5.774, 23.984], [0.524, 5.996, 14.54], [8.202, 6.488, 16.864], [7.909, 2.148, 16.209], [5.68, 2.176, 18.743], [6.13, 9.236, 16.431], [6.838, 0.876, 14.671], [8.122, 7.182, 14.83], [10.107, 2.655, 16.659], [1.725, 4.697, 14.747], [5.752, 9.984, 14.831], [9.232, 2.15, 14.128], [2.955, 2.3, 18.072], [1.768, 0.218, 18.21], [4.014, 3.558, 15.305], [0.506, 9.208, 17.716], [7.427, 3.959, 15.145], [1.813, 10.309, 14.18], [7.248, 0.635, 18.224], [7.437, 6.379, 12.447], [0.066, 6.178, 16.312], [1.71, 1.562, 15.569], [3.923, 0.138, 15.034], [8.255, 3.674, 12.885], [2.832, 9.961, 12.365]]}, "structure_after_r2SCAN": {"cell_angstrom": [10.5, 10.5, 29.0], "elements": "O O O O O O O O O Si O O Si Si O Si Si Si O O O O O O O Si O O O O O Si O O O O O O O O O O Si Si Si O Si O O O Si O O O Si Si O O Si Si Si O Si O Si Si O O Si O Si Si O Hf O O O O O O O Hf Hf O O O Hf Hf O Hf O O O Hf Hf O Hf O O O Hf O O O O O O Hf O O O O Hf O O Hf O Hf Hf O O O O Hf O Hf O O O O O Hf O Hf Hf O Hf Hf O Hf O Hf O O Nb Y Y Nb O O O O O Nb O O O O Nb O Y O O O O O Y O", "tags": "100100010010101110101101110110001101111000110010000000101110111110110000222121121221112121122211111112121211212221111122122112111222221221222122111111111111111111111111", "positions_angstrom": [[2.174, 2.166, 10.283], [7.977, 2.748, 6.641], [0.426, 9.484, 7.223], [2.013, 7.911, 11.05], [2.584, 2.646, 5.513], [4.185, 0.449, 5.974], [9.515, 9.741, 5.036], [1.448, 5.514, 9.622], [2.039, 4.202, 7.54], [7.746, 1.691, 7.836], [10.158, 8.887, 12.011], [6.371, 1.012, 7.379], [2.621, 1.031, 9.223], [0.568, 9.525, 5.597], [6.057, 4.134, 13.022], [5.363, 5.22, 9.454], [0.744, 4.919, 11.013], [9.56, 9.828, 8.011], [6.452, 10.443, 9.999], [1.297, 8.131, 5.099], [8.472, 6.138, 9.93], [4.24, 0.896, 9.279], [8.597, 4.931, 5.399], [7.766, 8.456, 10.882], [7.619, 2.181, 9.37], [2.414, 2.65, 11.831], [0.085, 3.268, 6.011], [5.934, 2.013, 16.79], [5.929, 6.532, 10.275], [8.351, 9.051, 7.255], [9.152, 0.88, 7.841], [5.559, 10.349, 6.632], [3.988, 2.489, 12.263], [9.932, 4.022, 11.21], [2.138, 6.81, 7.275], [5.226, 0.425, 18.839], [9.745, 9.378, 9.52], [6.585, 2.139, 11.681], [2.009, 4.218, 11.795], [9.245, 4.48, 7.983], [2.243, 1.184, 7.666], [7.773, 6.522, 7.35], [7.396, 6.899, 10.88], [2.853, 9.279, 10.904], [9.147, 3.828, 6.475], [1.614, 5.299, 5.216], [5.356, 3.258, 11.89], [8.038, 7.598, 5.014], [1.598, 0.23, 5.264], [6.657, 4.666, 8.61], [1.607, 3.85, 6.021], [4.051, 5.562, 8.533], [10.165, 6.702, 6.379], [6.602, 9.758, 5.492], [7.284, 1.175, 10.587], [1.216, 6.734, 5.94], [1.571, 1.929, 13.023], [4.317, 8.936, 10.294], [5.062, 9.992, 9.341], [2.69, 1.112, 6.096], [7.217, 7.311, 13.782], [0.386, 6.238, 12.024], [9.046, 9.427, 10.961], [2.036, 10.135, 9.782], [0.851, 7.785, 12.135], [8.066, 5.465, 8.531], [5.016, 4.058, 10.522], [8.567, 0.453, 11.29], [8.619, 6.443, 5.978], [5.19, 9.317, 7.864], [2.451, 5.576, 8.288], [8.099, 9.102, 5.643], [6.108, 4.196, 22.081], [4.638, 7.697, 23.468], [3.342, 2.45, 23.843], [4.324, 5.9, 19.826], [5.785, 9.446, 23.894], [4.78, 2.438, 20.214], [6.772, 8.87, 13.473], [8.638, 4.198, 21.891], [5.306, 4.137, 18.508], [7.224, 5.946, 22.372], [1.974, 2.45, 22.368], [7.462, 2.353, 20.252], [7.274, 5.587, 20.164], [10.012, 4.709, 14.074], [1.975, 9.448, 22.366], [0.71, 2.985, 14.709], [0.536, 2.446, 23.895], [3.468, 0.799, 19.75], [10.25, 7.992, 18.088], [3.343, 9.451, 23.841], [3.342, 5.952, 23.842], [4.638, 0.696, 23.471], [0.964, 6.136, 18.355], [2.146, 2.362, 20.194], [3.55, 4.007, 19.64], [2.5, 9.494, 20.253], [1.834, 4.297, 18.322], [6.511, 5.775, 16.825], [6.635, 9.444, 18.465], [3.388, 7.698, 21.884], [2.298, 7.798, 18.027], [5.783, 5.946, 23.894], [1.339, 7.84, 13.693], [8.592, 5.949, 23.848], [10.045, 2.59, 19.546], [8.88, 0.787, 19.792], [0.858, 4.199, 22.082], [7.597, 9.716, 20.195], [0.859, 7.699, 22.081], [0.536, 9.448, 23.894], [9.889, 7.698, 23.474], [7.724, 3.468, 18.071], [9.643, 5.42, 18.564], [5.925, 4.826, 15.109], [5.859, 6.636, 14.321], [6.051, 6.206, 18.739], [4.637, 4.196, 23.472], [8.638, 0.698, 21.889], [7.487, 7.647, 18.315], [8.594, 2.45, 23.849], [8.64, 7.697, 21.89], [3.987, 2.052, 16.172], [1.836, 6.212, 20.176], [7.225, 2.448, 22.374], [0.932, 9.577, 15.931], [5.082, 8.148, 18.931], [10.393, 0.25, 18.558], [3.388, 0.698, 21.885], [6.11, 0.698, 22.082], [9.891, 0.697, 23.472], [0.859, 0.698, 22.078], [1.973, 5.95, 22.368], [3.33, 7.687, 19.806], [5.785, 2.447, 23.898], [7.226, 9.448, 22.371], [1.114, 2.256, 18.233], [6.112, 7.697, 22.081], [9.888, 4.197, 23.475], [8.594, 9.45, 23.847], [8.673, 4.13, 19.707], [3.385, 4.198, 21.887], [0.535, 5.948, 23.896], [0.732, 6.05, 14.45], [8.642, 6.676, 16.831], [8.257, 2.208, 16.179], [6.106, 2.374, 18.687], [6.615, 9.433, 16.361], [7.101, 1.062, 14.525], [8.508, 7.222, 14.735], [10.462, 2.789, 16.637], [1.986, 4.792, 14.614], [6.11, 10.119, 14.765], [9.535, 2.152, 14.171], [3.436, 2.443, 18.046], [2.268, 0.377, 18.096], [4.309, 3.742, 15.369], [1.002, 9.344, 17.707], [7.682, 3.971, 15.065], [2.142, 10.433, 14.205], [7.744, 0.803, 18.134], [7.617, 6.442, 12.415], [0.424, 6.288, 16.256], [2.085, 1.729, 15.564], [4.274, 0.24, 14.992], [8.448, 3.615, 12.934], [2.942, 9.996, 12.314]]}, "run_times": ["melt and quench of 2 cells with the learned potential PET-MAD, 64 runs (168 atoms): 2,430 to 6,181 s each on 4 vCPUs (AMD EPYC, Intel Xeon).", "r²SCAN relaxation, 128 runs (168 atoms): 105 to 1,023 s each on 16 vCPUs (AMD EPYC, Intel Xeon).", "HSE06 single point, 4 runs (168 atoms): 433 to 1,474 s each on 16 vCPUs (AMD EPYC, Intel Xeon)."]}